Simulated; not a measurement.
{"formula": "Lu3BC3", "space_group": "Cmcm", "property": "phonon-limited electrical resistivity", "method": {"name": "Harmonic phonons and their coupling to the electrons by linear response in r²SCAN, without spin–orbit coupling, and then the Boltzmann equation, whose result our own script scales to the converged plasma energy", "program": "dft", "known_error": "In our tests it gave 0.35 to 1.6 times the measured resistivities of 37 compounds, and typically 0.85 times."}, "notes": ["The mesh of phonons stands for a supercell 14 Å wide. The electrons' smearing of 0.4 eV, with which the phonons were calculated, can hide a weak charge-density wave. For the sums over the Fermi surface, the phonons and their coupling were interpolated onto a much denser mesh.", "The resistivity that is given without an axis is the inverse of the conductivity's mean over directions, the mean free path is a mean too, and the plasma energy a root mean square.", "In our tests on 20 superconductors, λ in r²SCAN was typically 1.5 times the value inferred from experiment."], "caution": "Some of these results are doubtful; see the notes after them.", "structure": {"cell": {"a": 4.957, "b": 4.982, "c": 15.668}, "sites": [["Lu", "4c", 0, 0.0791, 0.25], ["Lu", "8f", 0, 0.4257, 0.6046], ["B", "4a", 0, 0, 0], ["C", "4c", 0, 0.5852, 0.25], ["C", "8f", 0, 0.0838, 0.0888]], "relaxed_in": "r²SCAN", "starting_structure": "a calculated one from the Materials Project"}, "values": {"resistivity_300K_microohm_cm": 46, "resistivity_by_axis_300K_microohm_cm": {"a": 47, "b": 49, "c": 42}, "resistivity_rise_300K_percent_per_K": 0.46, "resistivity_77K_microohm_cm": 3.9, "resistivity_of_8nm_wire_along_best_of_three_axes_300K_microohm_cm": 80, "current_weighted_mean_free_path_300K_nm": 13, "drude_lifetime_300K_fs": 25, "electronic_thermal_conductivity_by_wiedemann_franz_300K_W_per_m_K": 16, "plasma_energy_eV": 2.1, "plasma_energy_by_axis_eV": {"a": 2.1, "b": 2.0, "c": 2.1}, "root_mean_square_fermi_speed_1e6_m_per_s": 0.46, "states_of_both_spins_at_fermi_level_per_eV_per_atom": 0.11, "electron_phonon_coupling_lambda": 0.2, "transport_electron_phonon_coupling": 0.21, "phonon_energy_below_which_half_of_the_transport_coupling_lies_meV": 41, "phonon_energy_below_which_half_of_the_resistivity_at_77K_lies_meV": 14}, "ground_state": {"method": "r²SCAN", "program": "dft", "energy_above_hull_meV_per_atom": 0, "magnetic_order": "none"}, "notes_on_the_results": {"notes": ["In μΩ cm, the resistivity is 1207 times the transport coupling, λ_tr, over the square of the plasma energy in eV, times 0.80 for how fully 300 K excites the phonons, and times 0.98 for the rest: the current favours the states that scatter least, and the bands change within kT of the Fermi level. The rise with temperature and the value at 77 K are by Ziman's formula, which at 77 K lay 10 to 80% above the full Boltzmann equation in our tests.", "The wire is a square one along a, the best of three directions at right angles, whose walls scatter every electron diffusely. Wires in other directions may differ: in our two tests on cubic metals, they gave up to 7% more in NiAl, and about twice as much in ReO₃.", "The mean free path isn't scaled to the converged plasma energy, and its convergence with the mesh for the Fermi surface wasn't checked. With an eighth of the points on the mesh for the Fermi surface, the resistivity comes out 3% lower, and changes by up to 4% along single directions, and the wire's differs by 2%. The full mesh's density of states is within 3% of the converged one. The phonons' own mesh wasn't refined. The phonons were calculated directly at none of the wavevectors that would double the primitive cell, so an instability there could be missed."]}, "run_times": {"this_property": ["r²SCAN single point (14 atoms, 50 k-points): 42 s on 4 vCPUs (Intel Xeon).", "r²SCAN single point (14 atoms, 484 k-points): 13 s on 16 vCPUs (Intel Xeon).", "r²SCAN relaxation (14 atoms, 256 k-points, 3 steps): 11 s on 16 vCPUs (Intel Xeon).", "r²SCAN DFPT electron–phonon coupling with its ground state, Boltzmann resistivity and Eliashberg equations (14 atoms, 120 k-points, 15-point q-mesh, 3,240-point fine k- and q-mesh): 5.9 h on 60 vCPUs (Intel Xeon).", "Together these used 352 vCPU-hours."]}}